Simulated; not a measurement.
{"formula": "C16H12N6O2", "space_group": "P2_1/c", "property": "spin–orbit splittings at the band edges", "method": {"name": "r²SCAN with spin–orbit coupling", "program": "dft", "known_error": "In our tests on 11 semiconductors with no atom heavier than tellurium, r²SCAN's split-off energies were typically 5% under the measured ones (in Carrier and Wei, arXiv:cond-mat/0403409), while its gaps are usually too narrow, and its spin splittings have had only one test against measurement (Sakano et al., arXiv:1205.3005)."}, "notes": ["The bands, and so the gap, were made self-consistent with spin–orbit coupling, with no atom moved.", "The crystal has an inversion, which with time reversal keeps every level twofold, so no band's spins are split.", "Coordinates of k are in the reciprocal axes of the conventional cell.", "The remaining notes are on the crystal's structure and ground state.", "In a crystal of molecules, the gap in r²SCAN+rVV10 was typically 35 to 45% narrower than by G₀W₀ in our tests."], "values": {"r²SCAN_gap_without_the_coupling_eV": 3.39, "r²SCAN_gap_with_the_coupling_eV": 3.39, "valence_top_at": "zone-boundary point k = (0.5, 0, 0)", "conduction_bottom_at": "Γ", "valence_spin_splitting_meV": 0, "valence_spin_splitting_coefficient_α_eV_Å": 0, "conduction_spin_splitting_meV": 0, "conduction_spin_splitting_coefficient_α_eV_Å": 0}, "structure": {"cell": {"a": 4.68, "b": 27.832, "c": 5.457, "beta": 107.59}, "sites": [["C", "4e", -0.0166, 0.1968, 0.1984], ["C", "4e", 0.104, 0.6479, 0.7496], ["C", "4e", 0.1397, 0.1356, 0.961], ["C", "4e", 0.183, 0.1607, 0.1905], ["C", "4e", 0.2538, 0.7064, 0.5212], ["C", "4e", 0.3435, 0.0977, 0.9366], ["C", "4e", 0.3666, 0.509, 0.8915], ["C", "4e", 0.462, 0.5438, 0.7274], ["H", "4e", 0.0105, 0.2172, 0.3731], ["H", "4e", 0.1423, 0.6289, 0.9307], ["H", "4e", 0.2063, 0.5275, 0.9698], ["H", "4e", 0.2469, 0.0207, 0.2745], ["H", "4e", 0.4132, 0.7348, 0.5201], ["H", "4e", 0.3682, 0.1525, 0.3597], ["O", "4e", 0.289, 0.5488, 0.4827], ["N", "4e", 0.2983, 0.6826, 0.7422], ["N", "4e", 0.3084, 0.0724, 0.7125], ["N", "4e", 0.4205, 0.5852, 0.3737]], "relaxed_in": "r²SCAN+rVV10", "starting_structure": "a measured one from the Crystallography Open Database"}, "ground_state": {"method": "r²SCAN+rVV10", "program": "dft", "energy_above_hull_meV_per_atom": 301, "magnetic_order": "none"}, "notes_on_the_results": {"notes": ["Without the coupling, neither edge is a threefold level that lies clear of the other bands, so no split-off energy is given.", "The remaining notes are on the crystal's structure and ground state.", "Its volume ends 7% smaller than in the measured structure from which it began. The calculation leaves out thermal and zero-point expansion."]}, "run_times": {"this_property": ["r²SCAN single point, 2 runs (72 atoms): 12 s (20 k-points) and 29 s (56 k-points) on 16 vCPUs (Intel Xeon).", "r²SCAN single point with band energies, 2 runs (72 atoms, 20 k-points): 29 s (bands at 30 k-points) and 32 s (bands at 62 k-points) on 16 vCPUs (Intel Xeon).", "r²SCAN+SOC single point with band energies (72 atoms, 20 k-points, with a search for the band edges over many further k-points): 56 s on 16 vCPUs (Intel Xeon).", "Together these used 42 vCPU-minutes."]}}